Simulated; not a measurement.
{"formula": "LaZnAsO", "space_group": "P4/nmm", "property": "point defect", "of": {"defect": "O vacancy"}, "method": {"name": "HSE06 supercell at one k-point, with the atoms held where r²SCAN left them after a search in PBEsol, and corrected for its size", "program": "VASP 6.6.1, with our DFT code for the band gap and the permittivities, and pydefect 0.10.1 for the correction", "known_error": "Seven anion vacancies' levels were 0.5 eV from measured ones on average."}, "notes": ["Charges from +2 to 0 were calculated, in a supercell of 64 atoms whose images lie 11.6 Å apart. There, at one mean-value k-point, away from Γ, VASP relaxed five defect structures with PBEsol, and then, with r²SCAN, the best at each charge that the defect held. A relaxation stops, often at its first step in the second functional, once it is predicted to gain under 4 meV more in the first or 8 meV in the second, and that gain is counted. One that runs out of steps may have up to 50 meV left. The size correction (after Kumagai and Oba) uses a static permittivity of 20 to 26 by axis."], "caution": "Some of these results are doubtful; see the notes after them.", "structure": {"origin_choice": 2, "cell": {"a": 4.09, "c": 9.109}, "sites": [["La", "2c", 0.25, 0.25, 0.3662], ["Zn", "2a", 0.75, 0.25, 0], ["As", "2c", 0.25, 0.25, 0.8314], ["O", "2b", 0.75, 0.25, 0.5]], "relaxed_in": "r²SCAN", "starting_structure": "a calculated one from the Materials Project"}, "values": {"host_band_gap_eV": 1.31, "stable_charges": [2, 1, 0], "further_charges_may_be_stable": true, "transition_levels": [{"charges": "+2/+1", "above_valence_band_eV": 0.54, "below_conduction_band_eV": 0.77}, {"charges": "+1/0", "above_valence_band_eV": null, "below_conduction_band_eV": null}]}, "ground_state": {"method": "r²SCAN", "program": "our DFT code", "energy_above_hull_meV_per_atom": 0, "magnetic_order": "none"}, "notes_on_the_results": {"notes": ["VASP then ran HSE06 on three of the defect's structures and on the perfect cell, with the atoms held. Those are the states that were stable in r²SCAN or might become so, and the hybrid hasn't tested any other charge. The valence-band top is the perfect cell's highest level, moved by r²SCAN's step from its k-point to the true top, and the gap of 1.3 eV is HSE06's by our DFT code.", "As the Fermi level rises through the gap, the defect's charge goes from +2 to +1, then 0. (+2/+1) lies 0.54 eV above the valence-band top and 0.77 eV below the conduction-band bottom. (+1/0) isn't settled: at a charge of 0, a further electron may well be held like the one before it, but this method can't show by how much. It isn't known whether the defect can turn negative.", "Counting from the valence-band top, the study from r²SCAN's energies, in the same gap, has (+2/+1) at 0.53 eV; (+1/0) not settled.", "At a charge of +2, its 4 nearest La (at first 2.38 Å away) move about 0.25 Å outwards, and its 4 nearest O (at first 2.89 Å away) move about 0.15 Å inwards. At a charge of +1, with one unpaired electron and 86% of the atoms' spin on four La, its 4 nearest La (at first 2.38 Å away) move about 0.15 Å outwards, and its 4 nearest O (at first 2.89 Å away) move about 0.1 Å inwards.", "These further numbers aren't settled. By HSE06's own states, at +2, +1 and 0, (+1/0) lies 0.13 eV inside the conduction band. The energy of so spread an electron depends on the cell. At its one k-point, the perfect crystal's lowest empty level lies 0.50 eV above the conduction-band bottom, and the electron gains up to 0.11 eV by exchange with itself.", "The remaining notes are on the crystal's structure and ground state.", "At its size, the gap in r²SCAN is typically 20 to 40% too narrow, by our tests, and can be under half the real one."]}, "run_times": {"this_property": ["Our DFT code, r²SCAN single point (8 atoms, 64 k-points): 7 s on 4 vCPUs (AMD EPYC).", "Our DFT code, HSE06 single point with band energies (8 atoms, 147 k-points, bands at 3 k-points): 74 s on 16 vCPUs (AMD EPYC).", "Our DFT code, r²SCAN single point with band energies (8 atoms, 128 k-points, bands at 4 k-points): 8 s on 4 vCPUs (AMD EPYC).", "Our DFT code, r²SCAN DFPT Γ-point phonons, permittivity and Born charges with their ground state (8 atoms, 144 k-points, 1,152-point k-mesh for the density and further k-points of its own for the field's response): 57 s on 16 vCPUs (AMD EPYC).", "pydefect, finite-size charge corrections, 7 runs: 2 to 3 s each on 4 vCPUs (AMD EPYC), summing to 17 s.", "Its runs, timed or not, include those on the perfect crystal, and the semilocal search for the defect's structures."]}}